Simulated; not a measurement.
{"formula": "MnSn2TeO8", "space_group": "Cmmm", "property": "relaxed structure and formation energy", "method": {"name": "r²SCAN+U (U = 1.7 eV on Mn)", "program": "our DFT code", "known_error": "On oxides and halides with a U in our tests, it missed measured formation enthalpies by 0.03 eV per atom and volumes by 1% on average. Its competing phases and elements may have used any of our builds. Put on one zero, their energies agreed within 0.13 meV per atom in nine of ten, but about one magnetic run in fifty ended in another state."}, "notes": ["A learned potential took the relaxation's first steps, and DFT finished it. No distortion of lower symmetry was looked for, except any that an order of spins or orbitals brings, so the crystal may be unstable against one.", "The energies of the metals with a U, and of O₂, F₂ and Cl₂, each have a shift that is fitted to measured formation enthalpies.", "The states at the Fermi level are averaged over about 0.1 eV.", "A label such as O1 counts that element's sites, in the structure's order.", "Our list of phases has no other structure of this formula, so none was compared.", "r²SCAN+U can choose the wrong magnetic order, or give one to a crystal that really has none."], "caution": "Some of these results are doubtful; see the notes after them.", "structure": {"cell": {"a": 6.674, "b": 6.681, "c": 6.418}, "sites": [["Mn", "2a", 0, 0, 0], ["Sn", "4l", 0, 0.5, 0.2448], ["Te", "2d", 0, 0, 0.5], ["O", "4g", 0.3073, 0, 0], ["O", "4h", 0.2972, 0, 0.5], ["O", "8n", 0, 0.1909, 0.2769]], "relaxed_in": "r²SCAN+U (U = 1.7 eV on Mn)", "before_relaxation": {"source": "a calculated one from the Alexandria database", "space_group": "Cmmm", "cell": {"a": 6.771, "b": 6.786, "c": 6.496}, "sites": [["Mn", "2a", 0, 0, 0], ["Sn", "4l", 0, 0.5, 0.2449], ["Te", "2d", 0, 0, 0.5], ["O", "4g", 0.3068, 0, 0], ["O", "4h", 0.2981, 0, 0.5], ["O", "8n", 0, 0.1898, 0.2745]]}}, "values": {"formation_energy_eV_per_atom": -1.711, "energy_above_hull_meV_per_atom": 50, "band_gap_eV": 0.0, "states_at_fermi_level_per_eV_per_atom": 0.1, "unenhanced_sommerfeld_coefficient_mJ_per_K2_per_mol_of_atoms": 0.23, "density_g_per_cm3": 6.36, "volume_Å3_per_atom": 11.92, "magnetic_order": "antiferromagnetic", "kind_of_order_is_decided_in_this_method": false, "net_moment_μB_per_formula_unit": 0.0, "formation_energy_with_spin_orbit_eV_per_atom": -1.701, "band_gap_with_spin_orbit_eV": 0.0, "states_at_fermi_level_with_spin_orbit_per_eV_per_atom": 0.1, "dimensions_of_bonding": 3, "is_polar": false, "nearest_neighbours_Å": {"Te–O": 1.92, "Sn–O": 2.03, "Mn–O": 2.05}, "neighbours": {"Mn": "6 O (2 at 2.05 and 4 at 2.19 Å) [MnO₆ octahedron, angles 71 to 109°]", "Sn": "6 O (2 at 2.03, 2 at 2.08 and 2 at 2.12 Å) [SnO₆ octahedron, angles 79 to 101°]", "Te": "6 O (4 at 1.92 and 2 at 1.98 Å) [TeO₆ octahedron, angles 83 to 97°]", "O1": "2 Sn at 2.03 Å and 1 Mn at 2.05 Å", "O2": "1 Te at 1.98 Å and 2 Sn at 2.12 Å", "O3": "1 Te at 1.92 Å, 1 Sn at 2.08 Å and 1 Mn at 2.19 Å"}, "shortest_distances_of_other_pairs_Å": {"Sn–Sn": 3.14, "Mn–Sn": 3.69}, "lowest_mixture_of_other_formulas": [{"formula": "MnSnTeO6", "space_group": "P321", "share_of_atoms": 0.75, "formation_energy_eV_per_atom": -1.693, "structure_is_from": "OQMD"}, {"formula": "SnO2", "space_group": "P4_2/mnm", "share_of_atoms": 0.25, "formation_energy_eV_per_atom": -1.968, "structure_is_from": "the Materials Project"}], "energy_above_that_mixture_meV_per_atom": 50}, "notes_on_the_results": {"notes": ["The values with spin–orbit coupling rest on a further run, with no atom moved and the spins started along c. All the others leave it out. In our tests on six compounds, our DFT code and VASP differed by 0.01 eV per atom on average in the coupling's effect on the formation energy. The coupling's change in the states at the Fermi level is only rough, above all near a band's edge, since its tetrahedra aren't corrected for the bands' curvature.", "The hull is built from a list of measured and predicted phases of these elements, in the same method. Most of those were relaxed by a learned potential and then loosely by DFT, which in a few left the potential's cell as it was. Where a further search of such a phase's structure and magnetic order ended lower and lowers the hull, that result counts.", "Through its 6 O, Mn shares edges with 2 Te, and corners with 8 Sn. Through its 6 O, Sn shares edges with 2 Sn, and corners with 4 Mn and 4 Te. Through its 6 O, Te shares edges with 2 Mn, and corners with 8 Sn.", "The formation energy is relative to Mn's fitted energy, grey Sn, trigonal Te and O₂'s fitted energy.", "The magnetic order is undecided, since the lowest states are too close to rank with confidence.", "Occupations of the d shells' natural orbitals, out of 1 for each spin, with U = 1.7 eV on Mn: Mn, majority 1.00 × 2, 0.99 × 2, 0.93 and minority 0.11, 0.08, 0.03 × 2, 0.01.", "The electrons with a U may settle in several states, and this is the lowest that a search found in this cell.", "The crystal comes out as a metal with its U, which suits insulators: a U favours moments, and an order of charges or orbitals that would open a gap can be missed."]}, "run_times": {"relaxation_and_ground_state": ["The learned potential PET-OMat, first guess at the structure, which DFT may not use (12 atoms): 10 s on 4 vCPUs (AMD EPYC).", "Our DFT code, r²SCAN+U single point, 8 runs (spin-polarised): from 12 s (12 atoms, 72 k-points) to 23 s (12 atoms, 192 k-points, light settings) on 4 vCPUs (AMD EPYC), summing to 2.1 min.", "Our DFT code, r²SCAN+U single point, 9 runs (spin-polarised): from 11 s (24 atoms, 96 k-points, light settings) to 37 s (24 atoms, 320 k-points) on 16 vCPUs (AMD EPYC), summing to 2.8 min.", "Our DFT code, r²SCAN+U search for the lowest filling of the orbitals, 2 runs (3×3×3 k-mesh, spin-polarised, light settings): 11 s (12 atoms) and 23 s (24 atoms) on 4 vCPUs (AMD EPYC).", "Our DFT code, r²SCAN+U relaxation, 4 runs (spin-polarised): from 22 s (12 atoms, 256 k-points, 6 steps) to 51 s (24 atoms, 320 k-points, 5 steps) on 16 vCPUs (AMD EPYC), summing to 2.5 min.", "Our DFT code, r²SCAN+U single point with band energies (24 atoms, 320 k-points, bands at 158 k-points, spin-polarised): 59 s on 16 vCPUs (AMD EPYC).", "Our DFT code, r²SCAN+U single point with density of states (24 atoms, 90 k-points, 720-point k-mesh for the density of states, spin-polarised): 34 s on 16 vCPUs (AMD EPYC).", "Our DFT code, r²SCAN+U+SOC single point with density of states (24 atoms, 90 k-points, 720-point k-mesh for the density of states): 9.6 min on 16 vCPUs (AMD EPYC).", "Together these used 4.6 vCPU-hours."]}}